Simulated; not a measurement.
{"title": "Diffusion of Co through Ru₂Al₃, by Ru vacancies", "series": ["Co in intermetallic compounds, on a host atom's site", "Guests in Ru₂Al₃, on the Ru site"], "method": "Plane-wave PAW DFT in our DFT code, in a neutral periodic cell of the ideal crystal, of fixed size, at 0 K, with no zero-point energy or spin–orbit coupling. The learned potential PET-MAD-S 1.6 proposed starting structures, and gives none of the values. r²SCAN relaxed them with quicker settings: a 2×2×2 k-mesh, a smearing of 0.2 eV, coarser grids, larger cores for a host's late metals, and plane waves that fade out around 390 eV. r²SCAN's energies are single points at those structures, on a 5×5×5 mesh (interpolated from a coarser one) with that cutoff at 510 eV and a search for lower electronic and magnetic states, and are extrapolated from a smearing of 0.1 eV to none. PBEsol, RPBE and optB86b-vdW gave single points on the coarse mesh, with spin only where r²SCAN has moments and with those structures stretched to each one's own lattice, and take r²SCAN's correction for the mesh.", "search": "The potential found 18 forms and tried 63 paths between them. r²SCAN then made 14 relaxations, screened the saddles that could matter by single points, and made 6 climbing-image elastic bands, from bent starts. No saddle's vibrations were calculated. The search allows one vacancy, within 5.5 Å of the guest, and at most one host atom on a wrong site, so it leaves out clusters of vacancies. This is diffusion through the perfect lattice, while in a real film grain boundaries are often much faster.", "definitions": "The migration barrier is the highest saddle of the lowest path found on which the guest can travel without end, over the defect's lowest form. The pair has to travel as a whole, so the vacancy must also get round the guest, or leave it and come back. A binding energy is positive where the two attract. The activation energies are the highest saddle over the lone guest on its site, with and without the cost of making the vacancy, and hold at low temperature while few guests are paired. But where a vacancy costs less than the binding energy, most guests on these sites are paired in equilibrium, so the one with equilibrium vacancies counts from the pair, and equals the migration barrier. Clusters aren't allowed for. A guest that prefers another sort of site has to pay that difference too. A removed host atom goes to a reservoir at either of two limits. Each is where the host meets that pure element (hexagonal close-packed Ru; face-centred cubic Al) or, if that comes first, where the other element's vacancies cost nothing. Each method has its own limits, which are named as in r²SCAN. These are outer bounds, which ignore antisites, the host's other compounds and any that the guest would form. A relaxation volume is by how much the defect would swell the crystal at a fixed shape (which the bulk modulus also assumes), and directions are on the conventional cell's three axes.", "known_errors": "Against measurements, the main method's activation energies with equilibrium vacancies, taken at a pure element's chemical potential or midway between the two and not at these records' narrower limits, were 51% off on average (2.25 eV, and at worst 101% too high, for Mo in MoSi₂) for 10 cases in TiC, ZrC, NbC, NiAl, MoSi₂, TiSi₂, CoSi₂ and TiN, and 9 were too high. That misses our mark for the values. The other functionals erred alike. The cell's size and the search's limits explain a part. The rest, which wasn't tested, is probably that real samples are off stoichiometry, and diffuse by clusters of defects or along boundaries. So diffusion in a real film may be many decades faster. The barrier wasn't checked apart from the other terms. In tests, a final mesh 1.6 times as dense moved 9 barriers by 0.01 eV on average (0.4% of their size, and 0.03 eV at most), and 21 vacancies' formation energies by 0.03 eV on average (1.4% of their size, and 0.13 eV at most). Cells of twice the size moved 14 barriers by 0.09 eV on average (3.0% of their size, and 0.39 eV at most), and 12 vacancies' formation energies by 0.07 eV on average (2.3% of their size, and 0.29 eV at most). VASP in our DFT code's place moved 7 barriers by 0.01 eV on average (0.3% of their size, and 0.02 eV at most), and 4 vacancies' formation energies by 0.01 eV on average (0.3% of their size, and 0.02 eV at most). The search can miss a lower path or form. Of 53 routes that a test searched again, twice as hard and with other potentials, 4 ended with a saddle or a resting form over 0.1 eV lower, and 2 with one that much higher, by up to 23% of the barrier. Binding energies are less sure in proportion. The denser mesh moved 7 of them by 0.03 eV on average (9% of their size, and 0.06 eV at most), and the larger cells moved 10 by 0.04 eV (10%, and 0.14 eV at most).", "doubts": ["Some of these results are doubtful; see the notes after them."], "host": {"name": "Ru₂Al₃", "structure": "Os₂Al₃ type", "space_group": "I4/mmm (139)", "r²SCAN lattice constants, Å": [3.077, 3.077, 14.287], "r²SCAN bulk modulus, GPa": 194, "supercell": "125 sites, at least 13.01 Å from their images", "formation energy, eV per atom": {"r²SCAN": -0.77, "PBEsol": -0.67, "RPBE": -0.67, "optB86b-vdW": -0.67}, "r²SCAN mean Bader charges, e": {"Ru": -2.96, "Al": 1.98}, "r²SCAN chemical potentials, in eV from the pure elements'": {"Ru-rich": {"Ru": 0.0, "Al": -1.28}, "Al-rich": {"Ru": -1.92, "Al": 0.0}}}, "values": {"migration barrier, eV": {"r²SCAN": 3.19, "PBEsol": 3.2, "RPBE": 2.96, "optB86b-vdW": 3.08}, "vacancy's formation energy, eV": {"against pure Ru": {"r²SCAN": 2.63, "PBEsol": 2.42, "RPBE": 2.33, "optB86b-vdW": 2.38}, "Ru-rich": {"r²SCAN": 2.63, "PBEsol": 2.42, "RPBE": 2.33, "optB86b-vdW": 2.38}, "Al-rich": {"r²SCAN": 0.71, "PBEsol": 0.74, "RPBE": 0.64, "optB86b-vdW": 0.71}}, "activation energy with equilibrium vacancies, eV": {"Ru-rich": {"r²SCAN": 5.73, "PBEsol": 5.51, "RPBE": 5.19, "optB86b-vdW": 5.35}, "Al-rich": {"r²SCAN": 3.82, "PBEsol": 3.83, "RPBE": 3.51, "optB86b-vdW": 3.68}}, "binding energy of the lowest pair, eV": {"r²SCAN": 0.08, "PBEsol": 0.11, "RPBE": 0.09, "optB86b-vdW": 0.11}, "activation energy at a fixed concentration of vacancies, eV": {"r²SCAN": 3.1, "PBEsol": 3.09, "RPBE": 2.87, "optB86b-vdW": 2.97}, "r²SCAN binding energy of a pair 5.3 Å apart, partly with the quicker settings, eV": 0.01, "the path's highest hop that moves the guest": {"in which": "the guest moves 3.13 Å", "its top over the lowest pair, eV": {"r²SCAN": 2.66, "PBEsol": 2.89, "RPBE": 2.61, "optB86b-vdW": 2.76}}, "directions": "That barrier is for travel within the (0 0 1) plane or any equivalent. A vacancy that goes further than 5.5 Å from the guest wasn't tried, and might open more directions at that barrier.", "migration barrier in all three dimensions (an upper bound), eV": {"r²SCAN": 6.02, "PBEsol": 5.96, "RPBE": 5.56, "optB86b-vdW": 5.71}, "agreement": "r²SCAN, PBEsol, RPBE and optB86b-vdW put the migration barrier from 2.96 to 3.20 eV, a spread of 8% of r²SCAN's value."}, "rates": {"about": "Each is log₁₀ of a rate in s⁻¹, as ν exp(−E/kT) with that functional's energy. ν is 3.9 THz, the frequency in a sine-shaped well of the limiting hop's r²SCAN height, length and mass. That leaves out the entropy and the number of equivalent hops, which can add two or more decades, and an error of 0.1 eV is 0.75 decades at 400 °C.", "one pair's passages over the highest saddle": {"100 °C": {"r²SCAN": -30.4, "PBEsol": -30.6, "RPBE": -27.4, "optB86b-vdW": -29.1}, "400 °C": {"r²SCAN": -11.3, "PBEsol": -11.4, "RPBE": -9.6, "optB86b-vdW": -10.5}, "800 °C": {"r²SCAN": -2.4, "PBEsol": -2.4, "RPBE": -1.3, "optB86b-vdW": -1.9}}}, "the lowest form, in r²SCAN": {"form": "The guest is on a site of Ru, 0.04 Å from its centre. Empty site: Ru (3.1 Å from the guest).", "guest's nearest atoms' distances, Å": {"Al": [2.45, 2.45, 2.46, 2.46, 2.63, 2.63, 2.66, 2.66, 2.94], "Ru": [2.96, 3.01, 3.01, 3.03]}, "guest's Bader charge, e": -2.15, "guest's Bader volume, Å³": 21.0, "guest's moment, μB": 0.0, "relaxation volume, Å³": -5.0, "atoms around the guest (x y z from it, Å)": "Al 1.62 1.41 1.19; Al 1.62 -1.41 1.19; Al -1.49 1.49 1.28; Al -1.49 -1.49 1.28; Al -1.52 1.54 -1.49; Al -1.52 -1.54 -1.49; Al 1.53 1.56 -1.53; Al 1.53 -1.56 -1.53; Al 0.07 0.00 2.94; Ru 0.03 0.00 -2.96; Ru 0.05 3.01 0.03; Ru 0.05 -3.01 0.03; Ru -3.03 0.00 0.02"}, "the highest saddle, in r²SCAN": {"on a hop in which": "an atom of Ru moves 3.05 Å", "that atom's nearest atoms' distances, Å": {"Al": [2.33, 2.34, 2.43, 2.44]}, "guest's nearest atoms' distances, Å": {"Al": [2.45, 2.47, 2.48, 2.5, 2.5, 2.63, 2.65, 2.65, 2.87], "Ru": [3.01, 3.01, 3.03, 3.08, 3.09]}, "guest's Bader charge, e": -1.96, "guest's Bader volume, Å³": 19.3, "guest's moment, μB": 0.0, "relaxation volume, Å³": 0.0, "atoms around the guest (x y z from it, Å)": "Al -1.53 1.34 -1.37; Al 1.48 1.55 1.22; Al -1.53 -1.50 1.25; Al 1.53 -1.52 1.25; Al -1.53 1.51 1.28; Al 1.51 -1.50 -1.53; Al 1.50 1.56 -1.53; Al -1.55 -1.53 -1.51; Al 0.01 0.00 2.87; Ru 3.01 0.04 -0.03; Ru -0.05 0.05 -3.01; Ru 0.00 -3.03 -0.01; Ru -0.06 3.08 -0.07; Ru -3.09 -0.01 0.02"}, "path": {"about": "Energies here are r²SCAN's with the quicker settings, over form A, which is the lowest with the final ones. These hops can be repeated without end, and each round advances the guest by 2.18 Å along [1 -1 0] on average.", "forms": {"A": {"energy, eV": 0.0, "form": "The guest is on a site of Ru, 0.04 Å from its centre. Empty site: Ru (3.1 Å from the guest)."}, "B": {"energy, eV": 0.14, "form": "The guest is on a site of Ru, 0.01 Å from its centre. Empty site: Ru (4.3 Å from the guest)."}, "C": {"energy, eV": 0.07, "form": "The guest is on a site of Ru, 0.02 Å from its centre. Empty site: Ru (5.3 Å from the guest)."}}, "hops": [{"from": "A", "to": "B", "in which": "an atom of Ru moves 2.99 Å", "top, eV": 2.16}, {"from": "B", "to": "C", "in which": "an atom of Ru moves 3.05 Å", "top, eV": 3.05}, {"from": "C", "to": "B", "in which": "an atom of Ru moves 3.05 Å", "top, eV": 3.05}, {"from": "B", "to": "A", "in which": "an atom of Ru moves 2.99 Å", "top, eV": 2.16}, {"from": "A", "to": "A", "in which": "the guest moves 3.13 Å", "top, eV": 2.57}]}, "notes_on_the_results": {"doubts": ["A host atom's hop limits the path, and atoms can take wrong sites well under its top. Cycles with two host atoms on wrong sites weren't tried, so the barrier is an upper bound."]}, "run_times": ["r²SCAN relaxation of the perfect supercell, in our DFT code (125 atoms): 48 s on 16 vCPUs (AMD EPYC).", "r²SCAN single points at the full cutoff, on the fine mesh with a search for lower electronic states, and on the coarse mesh, in our DFT code, 9 runs (124 to 125 atoms): 32 to 52 s each on one H100.", "single points in PBEsol, RPBE, optB86b-vdW, in our DFT code, 4 runs (124 to 125 atoms): 11 to 77 s each on one H100.", "relaxations of a reference crystal or molecule in each functional, in our DFT code, 8 runs (1 to 5 atoms): 6 to 80 s each on 8 vCPUs (AMD EPYC, AMD EPYC 9755, Intel Xeon).", "a search for forms and paths with the learned potential PET-MAD-S 1.6, which only proposes structures (124 atoms): 1,216 s on 8 vCPUs (Intel Xeon).", "a stretch of the search for the lowest path, which is many r²SCAN relaxations and elastic bands, in our DFT code (124 atoms): 374 s on one H100.", "a search for single sites' forms with the learned potential PET-MAD-S 1.6, which only proposes structures, 2 runs (124 to 125 atoms): 59 to 248 s each on 4 vCPUs (AMD EPYC, Intel Xeon).", "r²SCAN relaxations of one site, in our DFT code, 2 runs (124 to 125 atoms): 99 to 310 s each on 8 vCPUs (AMD EPYC, AMD EPYC 9755)."]}